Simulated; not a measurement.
{"formula": "Au2S", "space_group": "Pn-3m", "property": "lattice thermal conductivity", "of": {"temperature_K": 300}, "method": {"name": "the phonons' Boltzmann equation with three-phonon, four-phonon and isotope scattering, and wave-like tunnelling between branches, on forces from r²SCAN", "program": "The DFT code, phono3py 4.13 and FourPhonon 1.3, with our own scripts for the force constants", "known_error": "In our test of r²SCAN near 300 K on 7 crystals with such strongly damped phonons, it was typically a factor of 1.4 from the measured value, and mostly too low."}, "notes": ["The conductivity is a mean over directions, for the perfect lattice as it is at 0 K, whether or not that survives to this temperature.", "The force constants were fitted to the forces in 78 randomly displaced supercells, with Born charges found by perturbation theory with r²SCAN.", "The strongest bonds set the cubic forces' share, which says little of a loosely held atom.", "The carriers' medians are weighted by the heat that each mode carries, and that of the free path needn't be the product of the other two. These medians follow whichever modes still carry the heat, so more scattering can raise them.", "Branches are counted from the lowest at each wavevector.", "The phonons' mesh has 2,197 wavevectors, and a listed mode's share of the heat is that of all its equivalent wavevectors together. The modes nearest Γ also stand for the longer waves that the mesh misses, so their shares, and those of the lowest frequencies, depend on the mesh. The four-phonon rates are sampled at random, so the lifetime and share of a mode that is scattered mostly that way can be far off.", "Tunnelling between branches is in the conductivity, and is left out of the shares of the heat and of the medians.", "The grains' walls are taken to scatter every phonon.", "Wavevectors q are in the reciprocal axes of the conventional cell.", "The values leave out spin–orbit coupling.", "The remaining notes are on the crystal's structure and ground state.", "The gap in r²SCAN is typically 20 to 30% too narrow, by our tests.", "With spin–orbit coupling a gap in r²SCAN is usually too narrow, so it needn't be nearer the real one than the gap without."], "caution": "Some of these results are doubtful; see the notes after them.", "structure": {"origin_choice": 2, "cell": {"a": 5.279}, "sites": [["Au", "4b", 0, 0, 0], ["S", "2a", 0.25, 0.25, 0.25]], "relaxed_in": "r²SCAN", "starting_structure": "a measured one from the Crystallography Open Database"}, "values": {"conductivity_W_per_m_K": 2.2, "isotopically_pure_conductivity_W_per_m_K": 2.2, "conductivity_in_100_nm_grains_W_per_m_K": 2.1, "frequency_below_which_heat_is_carried_in_100_nm_grains_cm-1": {"50%": 61, "90%": 142}, "percent_of_heat_by_the_lowest_three_branches_in_100_nm_grains": 19, "lattice_thermal_diffusivity_mm2_per_s": 1.4, "isochoric_heat_capacity_MJ_per_m3_K": 1.54, "heat_carriers": {"median_free_path_nm": 6.6, "median_speed_km_per_s": 1.3, "median_lifetime_ps": 4.6, "percent_of_heat_capacity_that_carries_half_the_heat": 14}, "frequency_below_which_heat_is_carried_cm-1": {"50%": 59, "90%": 142}, "percent_of_heat_by_frequency_cm-1": {"0 to 20": 13, "20 to 40": 8, "40 to 60": 30, "60 to 80": 15, "80 to 100": 5, "100 to 120": 13, "120 to 140": 7, "140 to 160": 11, "over 160": 1}, "percent_of_heat_by_branch": {"1": 3, "2": 11, "3": 6, "4": 8, "5": 9, "6": 10, "7 to 18": 53}, "modes_that_carry_the_most_heat": [{"branch": 3, "at": "q = (1/13, 0, 0)", "equivalent_wavevectors": 6, "frequency_cm-1": 14, "speed_km_per_s": 2.9, "lifetime_ps": 13, "percent_of_heat": 0.8}, {"branch": 2, "at": "q = (1/13, 1/13, 0)", "equivalent_wavevectors": 12, "frequency_cm-1": 6, "speed_km_per_s": 0.99, "lifetime_ps": 58, "percent_of_heat": 0.7}, {"branch": 7, "at": "q = (6/13, 4/13, 3/13)", "equivalent_wavevectors": 48, "frequency_cm-1": 61, "speed_km_per_s": 2.0, "lifetime_ps": 4.6, "percent_of_heat": 0.7}, {"branch": 11, "at": "q = (6/13, 5/13, 1/13)", "equivalent_wavevectors": 48, "frequency_cm-1": 119, "speed_km_per_s": 1.9, "lifetime_ps": 5.4, "percent_of_heat": 0.6}, {"branch": 12, "at": "q = (6/13, 5/13, 1/13)", "equivalent_wavevectors": 48, "frequency_cm-1": 138, "speed_km_per_s": 1.7, "lifetime_ps": 6.2, "percent_of_heat": 0.6}, {"branch": 12, "at": "q = (5/13, 2/13, 1/13)", "equivalent_wavevectors": 48, "frequency_cm-1": 142, "speed_km_per_s": 1.5, "lifetime_ps": 7.7, "percent_of_heat": 0.6}, {"branch": 11, "at": "q = (6/13, 5/13, 2/13)", "equivalent_wavevectors": 48, "frequency_cm-1": 110, "speed_km_per_s": 1.9, "lifetime_ps": 4.7, "percent_of_heat": 0.6}, {"branch": 11, "at": "q = (5/13, 2/13, 1/13)", "equivalent_wavevectors": 48, "frequency_cm-1": 113, "speed_km_per_s": 1.8, "lifetime_ps": 5.0, "percent_of_heat": 0.6}], "heat_capacity_weighted_anharmonic_linewidth_percent_of_frequency": 5.4, "that_linewidth_without_four_phonon_scattering_percent": 2.2, "cubic_forces_at_classical_thermal_displacements_percent_of_harmonic": 20, "four_phonon_percent_of_heat_carrying_phonons_scattering": 37, "tunnelling_percent_of_conductivity": 10}, "ground_state": {"method": "r²SCAN", "program": "dft", "energy_above_hull_meV_per_atom": 0, "magnetic_order": "none"}, "notes_on_the_results": {"notes": ["The conductivity would be 81% higher without four-phonon scattering, and 4% lower in the relaxation-time approximation. The rise without four-phonon scattering is more than those collisions' share suggests, partly since it rests on modes with little other scattering, which are sampled coarsely.", "Tunnelling isn't calculated again for the mean values without four-phonon scattering, with one isotope of each element and in grains, but is held at 0.22 W/(m K).", "By the fitted force constants, the lowest optical mode at Γ is 31 cm⁻¹, with 100% of its kinetic energy on Au; and the lowest mode of the waves that double the cell, at R, is 6 cm⁻¹, with 94% of its kinetic energy on Au. Under 40 cm⁻¹ the fit can be off by tens of cm⁻¹, and can hide a weak instability.", "At 300 K its phonons are strongly damped. Heat then also shifts their frequencies, which is left out, and can change the value by a third or more.", "In its harmonic spectrum, by frozen waves, a mode at Γ or on the zone's boundary is too soft, beside the calculation's noise, to be sure of its frequency or that it's real.", "The remaining notes are on the crystal's structure and ground state.", "Its volume ends 16% larger than in the measured structure from which it began, which is beyond the usual error."]}, "run_times": {"this_property": ["Drawing of randomly displaced supercells: 1 s on 4 vCPUs (AMD EPYC).", "r²SCAN single point, 70 runs: from 13 s (18 atoms, 16 k-points) to 55 s (30 atoms, 12 k-points) on 4 vCPUs (AMD EPYC), summing to 37 min.", "r²SCAN single point, 12 runs (30 atoms): from 8 s (16 k-points) to 16 s (18 k-points) on 16 vCPUs (AMD EPYC), summing to 2.7 min.", "r²SCAN DFPT permittivity and Born charges with their ground state (6 atoms, 5×5×5 k-mesh, further k-points of its own for the field's response): 22 s on 4 vCPUs (Intel Xeon 6975P-C).", "phono3py and FourPhonon, phonon Boltzmann transport with three-phonon scattering and randomly sampled four-phonon processes, after a fit of force constants to given forces (6 atoms, 2,197 three-phonon q-points): 76 s on 16 vCPUs (AMD EPYC).", "Together these used 3.5 vCPU-hours."]}}